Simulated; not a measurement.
{"formula": "Ba2Ga5Al3", "space_group": "P-4m2", "property": "orbital make-up of the electronic states", "method": {"name": "r²SCAN, with Löwdin's projections of the states", "program": "our DFT code", "known_error": "In our tests on 61 crystals, our DFT code and VASP agreed within 0.05 eV on a centre and 1 point on a share nine times in ten, but another choice of orbitals often changes a share by 10 to 60% of itself, and typically moves a centre by 0.1 eV, or by 0.3 for an early metal's d and 0.7 for a metal's p."}, "notes": ["Our DFT code projects the states on free atoms' orbitals, made orthogonal by Löwdin's method, and our own script averages over energy, so counts and shares are approximate.", "A shell's centre is the mean energy of the middle 80% of its filled states, over all its element's atoms, and its marks are the means around their 10% and 90% points. Its count includes its share of the bonds, so a formally empty shell has one too.", "Energies are from the Fermi level, and states are counted down to −17 eV. A shell may have gaps between its marks, so its centre is a mean and needn't be a level. Weight in a distant band can pull a mark far out, and the centre too.", "Densities of states are of both spins, and are converged to about 5%, except beside narrow peaks and in dips. Those at the Fermi level are averaged over about 0.1 eV, so beside a steep edge they take in its tail.", "The rest of the states lies in shells that aren't named, such as most elements' outer s, or in no orbital, as between the atoms. Most metals' empty p shells aren't projected on, so their neighbours' counts and shares take in part of that weight.", "The empty d shell of Ba is projected on for the shares, and not for the counts.", "The d shell of Ba is wide enough to take in part of the neighbours' states, so its weight at the Fermi level can be too high.", "These states are calculated without spin–orbit coupling, which would split Ba 5p."], "values": {"filled_shells": {"Ba 5p": {"electrons_per_atom": 5.9, "centre_eV": -13.66, "lower_mark_eV": -13.8, "upper_mark_eV": -12.3}, "Ga 4s": {"electrons_per_atom": 1.1, "centre_eV": -6.35, "lower_mark_eV": -9.3, "upper_mark_eV": -2.5}, "Ga 4p": {"electrons_per_atom": 2.3, "centre_eV": -3.13, "lower_mark_eV": -8.5, "upper_mark_eV": -0.8}, "Al 3p": {"electrons_per_atom": 2.3, "centre_eV": -3.03, "lower_mark_eV": -8.1, "upper_mark_eV": -0.8}}, "states_at_the_fermi_level_per_eV_per_atom": 0.23, "mean_states_per_eV_per_atom_in_ranges_from_the_fermi_level": {"−1.5 to 0 eV": 0.38, "−0.3 to 0 eV": 0.23, "0 to 0.3 eV": 0.22, "0 to 1.5 eV": 0.37}, "shares_at_the_fermi_level_percent": {"Ga 4p": 44, "Al 3p": 24, "Ba 5d": 15, "Ga 4s": 9, "the rest": 7}, "states_at_the_fermi_level_per_eV_per_atom_of_its_element": {"Ba 5d": 0.17, "Ga 4s": 0.042, "Ga 4p": 0.2, "Al 3p": 0.19}}, "structure": {"cell": {"a": 4.563, "c": 10.953}, "sites": [["Ba", "2g", 0, 0.5, 0.2446], ["Ga", "1a", 0, 0, 0], ["Ga", "1b", 0.5, 0.5, 0], ["Ga", "1c", 0.5, 0.5, 0.5], ["Ga", "2g", 0, 0.5, 0.872], ["Al", "1d", 0, 0, 0.5], ["Al", "2g", 0, 0.5, 0.6315]], "relaxed_in": "r²SCAN", "starting_structure": "a calculated one from the Alexandria database"}, "ground_state": {"method": "r²SCAN", "program": "our DFT code", "energy_above_hull_meV_per_atom": 34, "magnetic_order": "none"}, "notes_on_the_results": {"notes": ["Within 1.5 eV of the Fermi level the density of states, per eV and atom and averaged over about 0.1 eV, is highest (0.62) at the lower end of that range. Within 1.5 eV of the Fermi level it is lowest (0.19) at −0.05 eV.", "The remaining notes are on the crystal's structure and ground state.", "Another structure of this formula, one from Alexandria in space group Ibam, lies 17 meV per atom below the crystal."]}, "run_times": {"this_property": ["Our DFT code, r²SCAN single point with density of states, 2 runs (10 atoms, 256 k-points, 1,350-point k-mesh for the density of states): 31 to 49 s each on 16 vCPUs (Intel Xeon).", "Of these, the runs added for the analysis of the shells (methods run: r²SCAN) used 13 vCPU-minutes.", "Of these, the runs added for the analysis of the Fermi level (methods run: r²SCAN) used 8.3 vCPU-minutes.", "A calculation may also rest on runs that weren't added for it."]}}